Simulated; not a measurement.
{"title": "A matched pair for the selective deposition of Mo: MoCl₅, with BuSH as the inhibitor, on TiSi₂(001) and on SiO₂", "precursor": "MoCl₅ [molybdenum pentachloride]", "inhibitor": "BuSH [butanethiol]", "co-reactant": "H₂ [hydrogen]", "series": ["Selective deposition: MoCl₅ [molybdenum pentachloride], after BuSH [butanethiol], on two surfaces. The first is each member in turn, and the second is amorphous SiO₂ with 4.1 OH per nm²", "Selective deposition: MoCl₅ [molybdenum pentachloride], after each inhibitor, on two surfaces. The first is bare C54-TiSi₂(001), and the second is amorphous SiO₂ with 4.1 OH per nm²"], "method": "Plane-wave PAW DFT, on periodic slabs. Learned potentials quenched any glass and proposed the poses and paths, and r²SCAN+rVV10 refined the lowest, so it gives the structures, bond lengths and charges. The other functionals' energies are single points on those structures, with hybrids only where the slab has a gap. A lower pose or path may exist, and only a few sorts of first reaction were searched. On a layer those were up to three sorts at what is left of the surface, and one attack on the inhibitor.", "known_errors": "Such calculations failed our test of whether they predict a measured selectivity. A kinetic rule, which we fixed beforehand, turned their energies into a call of growth on one surface, on the other, or with no selectivity. It was right for 22 of 50 published cases (44%), where always saying “no selectivity” is right for 25. Of the 25 selective cases it got 6 and had 3 backwards, and it called 9 of the other 25 selective. Where all the functionals agreed it was right for 19 of 38. On 24 further cases it got 11, as does that same guess. This tests the slabs, the energies and that rule together, and says nothing of any one energy's accuracy. The simpler comparisons of rates that are given here weren't tested themselves, and neither they nor the methods' agreement should be read as a forecast of whether or where a film grows. Each surface is one small, ideal patch, which is taken to stay as it is. A rate is that of the most reactive site that was found, however scarce, so a face with few such sites can seem as reactive as one with many. Steps, grain boundaries, dirt, later reactions, the precursor's decomposition in the gas and the growth of nuclei are left out, so a ratio of first steps' rates isn't a film's selectivity. This method's transition states missed our check against measurements: r²SCAN+rVV10 put 18 of 19, mostly of small molecules on silicon and metals, lower against the gas than experiments do, and was off by 0.38 eV on average (76% of their mean size, or 3.7 decades in a rate at 250 °C), and rev-vdW-DF2 by 0.30 eV (59%). A second check judged r²SCAN+rVV10's mean errors by pass marks that we fixed beforehand. Its measurements are mostly of small molecules, and its desorptions mostly of weakly bound ones, near 200 K. The 55 free-energy barriers to desorption from metals were 22% off, mostly too high, which passes, but is no better than guessing one value for all (rev-vdW-DF2 was 30% off, mostly too low, and misses). Without Au and Ag r²SCAN+rVV10's error is 32%, which would miss. The 31 on bare oxides and graphite were 18% off, which passes (rev-vdW-DF2 was 29% off, and misses). The 20 prefactors of desorption were 1.5 decades off, mostly too high, which only just passes, but is no better than guessing one value for all. The 16 free-energy barriers to a first reaction on metals were 26% off, mostly too low, which misses (rev-vdW-DF2 was 26% off, mostly too low, and misses). The 14 free-energy barriers to a layer's decomposition on metals were 51% off, mostly too high, which misses, and is no better than guessing one value for all (rev-vdW-DF2 was 50% off, and misses). The worst was four times too high, in a perfect layer that left its fragments no free site, and 3 more layers gave no value. The 10 chances that a precursor reacts at a collision were 4.2 decades off, too high in 8, which misses, and is no better than guessing one value for all (rev-vdW-DF2 was 4.0 decades off, too high in 8, and misses). About half of those references are our estimates from the dose that saturates a face, whereas the calculation is for its best site. The 12 chances that H₂ or CH₄ reacts at a collision with a metal were 1.6 decades off, too high in 12, which passes (rev-vdW-DF2 was 1.0 decades off, too high in 10, and passes). The 43 full layers' densities were 27% off, which misses. On metals the outcome was right for 42 of 43 molecules that react on heating, and 18 of 27 that leave whole, which misses. Another 5 of its slowest cases hadn't ended. No rate was checked for a precursor of Mo, Ru or Hf, on a native oxide, or for any precursor on a layer. The TiSi₂(001) slab isn't in its lowest form. The values here count from the slab as it was prepared, unless they say otherwise. We didn't test whether a state has taken a lower form. The SiO₂ slab isn't in its lowest form. The values here count from the slab as it was prepared, unless they say otherwise.", "definitions": "Energies are electronic ones, in eV, with no zero-point term. A binding energy, a top and a reaction energy count from the surface and the molecule apart, and are negative where they lie lower. A reaction's top is its highest saddle, or what stands in for one, and its products may lie higher still. Its barrier is that top above the whole molecule's bound state, as it's given. No barrier was searched between that state and the gas or a path's start, so the desorption barrier is taken as the binding's size. A reaction's values are those of the site where its path was followed, and its product may lie lower at another. A table of the fastest reaction's rates takes each method's own fastest at each temperature. But on a layer each reaction's way in from the gas was followed too, and gives the top where it's the harder step. A layer's loss counts from the intact layer, with any co-reactant apart. It's that of one of the better-held molecules, so a weaker one may go sooner, and the last ones later. A method that has no value for it is given r²SCAN+rVV10's in the fates. Those and the uptakes are a freshly dosed layer's, before any co-reactant. A star marks what is bound to the surface, and ·H a molecule or ligand that has taken up a hydrogen.", "rates": {"about": "Rates are by transition-state theory, from each named method's energies on r²SCAN+rVV10's structures, with a value for each temperature. The spread is the range of the methods' logarithms. rev-vdW-DF2 and optB88-vdW are close kin, so their agreement shows little. Gases are ideal, with their translation, rigid rotation, symmetry number and spin. Calculated vibrations are r²SCAN+rVV10's harmonic ones, of the whole molecule and of the surface's light atoms that it engages. A small imaginary one counts as real, and any under 50 cm⁻¹ is raised to that. Vibrations from the clean face are r²SCAN+rVV10's harmonic ones for the same sort of state without the inhibitor, so they leave out any entropy that crowding takes. Estimated vibrations come from a rule of ours, which turns a gas's rigid motions into soft vibrations and is fitted to calculated ones, so their prefactors are only typical ones. On 919 calculated states, most of them outside that fit, it misses the free energy's thermal part by 12% on average (about 13-fold in a rate at 280 °C), and by far more with bulky ligands, so it's shifted to match a like calculated state where there is one. Every site is taken to cover 0.2 nm², to match the calculated one, to ignore its neighbours and to trap each molecule that strikes it while it's empty. Desorption follows from that by detailed balance. “At once” marks a constant over kT/h, about 10¹³ s⁻¹, where this theory fails and no spread is given. A reaction's rate is how fast an unreacted site is converted for good, if that were its only reaction. A product can fall back until its by-product leaves, or until a further step uses it up, which is assumed to take a second. Only the time that a site spends unreacted is counted, so a rate can exceed that step's. A layer's group that leaves as a molecule counts as lost only once it's in the gas. An H atom that splits off an arriving molecule on a metal is assumed not to return. The rate includes the wait for a molecule, so it can't exceed the collisions, and methods that all reach that limit may still differ on the barrier. Tunnelling, other conformers and a weakly bound molecule's free gliding are left out, so the spread isn't the whole error. These are single steps on an ideal face, and not rates of growth.", "celsius": [250, 400, 550], "pressures_Pa": {"precursor": 10, "inhibitor": 100, "co-reactant": 100}}, "surfaces": {"TiSi₂(001)": {"is": "bare C54-TiSi₂(001)", "note": "This four-layer slab takes a slight (2×1) distortion, which is calculated and not a measured one.", "work_function_eV": {"r²SCAN+rVV10": 3.84}}, "SiO₂": {"is": "amorphous SiO₂ with 4.1 OH per nm²", "note": "This is one patch of 1.5 nm² of one glass, whose sites differ from each other and from other patches'. It has strained small rings, and hollows about 5 Å deep.", "slab's_band_edges_from_the_vacuum_eV": {"r²SCAN+rVV10": {"highest_filled": -8.15, "lowest_empty": -1.93}, "HSE06-D3(BJ)": {"highest_filled": -9.09, "lowest_empty": -1.75}}}}, "precursor_on_the_clean_surfaces": {"TiSi₂(001)": {"cell": "1.57 nm², 96 atoms before the gas, 3×3 k-points and 510 eV", "whole_molecule": {"held_by": "2 bonds between its Mo and the face's Si, 4 bonds between its Cl and the face's Ti and 2 bonds between its Cl and the face's Si", "shortest_distances_Å": {"its Mo to the face's Si": 2.5, "its Cl to the face's Ti": 2.34, "its Cl to the face's Si": 2.71}, "its_most_stretched_bond": "Mo–Cl, by 15%", "bader_charge_of_the_bound_molecule_e": -1.87, "binding_energy_eV": {"r²SCAN+rVV10": -7.48, "rev-vdW-DF2": -7.02, "optB88-vdW": -7.0, "spread": "0.48 eV (6%)"}, "vibrations": "calculated", "desorption": {"log10_prefactor_per_second_at_400_C": 18.8, "log10_rate_constant_per_second": {"r²SCAN+rVV10": [-51.9, -36.1, -26.2], "rev-vdW-DF2": [-47.4, -32.6, -23.3], "optB88-vdW": [-47.2, -32.5, -23.2], "spread": [4.7, 3.6, 3.0]}}}, "fastest_reaction_by_r²SCAN+rVV10_at_400_C": {"equation": "MoCl₅ → MoCl₃* + Cl* + Cl*, in which further bonds part too", "sort": "scission of its Mo–Cl bond", "lengths_at_its_top_Å": {"Mo–Cl, parting": 3.35}, "bader_charge_of_the_gas's_atoms_at_its_end_e": -2.12, "reaction_energy_eV": {"r²SCAN+rVV10": -7.87, "rev-vdW-DF2": -7.39, "optB88-vdW": -7.43, "spread": "0.48 eV (6%)"}, "vibrations": "calculated", "log10_prefactor_per_second_at_400_C": 12.6, "notes_on_the_results": {"doubts": ["Bonds other than its own changed too, and the energies include that."]}}}, "SiO₂": {"cell": "1.45 nm², 101 atoms before the gas, 1×1 k-points and 540 eV", "whole_molecule": {"held_by": "1 bond between its Mo and the face's O and 1 hydrogen bond between its Cl and the face's H", "shortest_distances_Å": {"its Mo to the face's O": 2.28, "its Cl to the face's H": 2.11}, "bader_charge_of_the_bound_molecule_e": -0.04, "binding_energy_eV": {"r²SCAN+rVV10": -1.08, "rev-vdW-DF2": -0.9, "optB88-vdW": -1.18, "HSE06-D3(BJ)": -1.15, "spread": "0.28 eV (26%)"}, "vibrations": "calculated", "desorption": {"log10_prefactor_per_second_at_400_C": 17.6, "log10_rate_constant_per_second": {"r²SCAN+rVV10": [8.3, 10.4, 11.7], "rev-vdW-DF2": [10.0, 11.7, 12.8], "optB88-vdW": [7.4, 9.7, 11.1], "HSE06-D3(BJ)": [7.6, 9.9, 11.3], "spread": [2.6, 2.0, 1.7]}}}, "fastest_reaction_by_r²SCAN+rVV10_at_400_C": {"equation": "O–H* + MoCl₅ → O–MoCl₄* + HCl", "doubts": ["Some of these results are doubtful; see the notes after them."], "sort": "exchange of its Cl with the face's O–H", "lengths_at_its_top_Å": {"O–H, parting": 1.83, "H–Cl, forming": 1.31, "Mo–O, forming": 1.96}, "reaction_energy_with_the_by_product_in_the_gas_eV": {"r²SCAN+rVV10": -0.2, "rev-vdW-DF2": -0.15, "optB88-vdW": -0.4, "HSE06-D3(BJ)": -0.35, "spread": "0.25 eV (125%)"}, "the_same_with_the_product_settled_to_a_lower_form_which_the_rates_do_not_use_eV": {"r²SCAN+rVV10": -0.67, "rev-vdW-DF2": -0.5, "optB88-vdW": -0.65, "HSE06-D3(BJ)": -0.72, "spread": "0.22 eV (33%)"}, "desorption_barrier_of_the_by_product_eV": {"r²SCAN+rVV10": 0.34, "rev-vdW-DF2": 0.31, "optB88-vdW": 0.4, "HSE06-D3(BJ)": 0.37, "spread": "0.09 eV (26%)"}, "vibrations": "calculated", "log10_prefactor_per_second_at_400_C": 13.3, "notes_on_the_results": {"doubts": ["Another proposed path, which might be lower, came to nothing in DFT."]}}, "other_reactions": [{"equation": "MoCl₅ → MoCl₄* + Cl*", "no_result": "DFT followed it, but its top, its product or its rate was unsound, so its values are left out. As calculated it wasn't clearly faster than those that are given, though it might be."}]}}, "inhibitor_on_the_clean_surfaces": {"TiSi₂(001)": {"cell": "1.57 nm², 96 atoms before the gas, 3×3 k-points and 510 eV", "whole_molecule": {"held_by": "1 bond between its S and the face's Ti", "shortest_distances_Å": {"its S to the face's Ti": 2.57}, "bader_charge_of_the_bound_molecule_e": -0.09, "binding_energy_eV": {"r²SCAN+rVV10": -1.44, "rev-vdW-DF2": -1.38, "optB88-vdW": -1.43, "spread": "0.06 eV (4%)"}, "vibrations": "calculated", "desorption": {"log10_prefactor_per_second_at_400_C": 17.6, "log10_rate_constant_per_second": {"r²SCAN+rVV10": [4.9, 7.8, 9.6], "rev-vdW-DF2": [5.5, 8.2, 9.9], "optB88-vdW": [5.0, 7.8, 9.6], "spread": [0.6, 0.4, 0.3]}}}, "fastest_reaction_by_r²SCAN+rVV10_at_400_C": {"equation": "BuSH → SBu* + H*, by S–H scission", "doubts": ["Some of these results are doubtful; see the notes after them."], "sort": "scission of its S–H bond", "lengths_at_its_top_Å": {"S–H, parting": 1.6}, "bader_charge_of_the_gas's_atoms_at_its_end_e": -1.43, "vibrations": "calculated", "log10_prefactor_per_second_at_400_C": 13.0, "notes_on_the_results": {"doubts": ["By r²SCAN+rVV10 at 400 °C its H could return within a second, so its rate holds only if that H is carried off."]}}, "other_reactions": [{"equation": "BuSH → C₄H₉S* + H*, by C–H scission"}]}, "SiO₂": {"cell": "1.45 nm², 101 atoms before the gas, 1×1 k-points and 540 eV", "whole_molecule": {"held_by": "2 hydrogen bonds between its S and the face's H", "shortest_distances_Å": {"its S to the face's H": 2.17}, "bader_charge_of_the_bound_molecule_e": 0.09, "binding_energy_eV": {"r²SCAN+rVV10": -0.94, "rev-vdW-DF2": -0.9, "optB88-vdW": -1.14, "HSE06-D3(BJ)": -1.03, "ωB97M-V": -0.94, "spread": "0.24 eV (26%)"}, "vibrations": "calculated", "desorption": {"log10_prefactor_per_second_at_400_C": 17.2, "log10_rate_constant_per_second": {"r²SCAN+rVV10": [9.5, 11.2, 12.3], "rev-vdW-DF2": [9.9, 11.6, 12.6], "optB88-vdW": [7.5, 9.7, 11.1], "HSE06-D3(BJ)": [8.6, 10.6, 11.8], "ωB97M-V": [9.5, 11.3, 12.3], "spread": [2.4, 1.9, 1.5]}}}, "fastest_reaction_by_r²SCAN+rVV10_at_400_C": {"equation": "OH* + BuSH → SBu* + H₂O", "sort": "condensation of its S–H with the face's O–H group", "lengths_at_its_top_Å": {"S–H, parting": 1.68, "Si–O, parting": 1.74, "H–O, forming": 1.16, "Si–S, forming": 2.47}, "desorption_barrier_of_the_by_product_eV": {"r²SCAN+rVV10": 0.2, "rev-vdW-DF2": 0.06, "optB88-vdW": 0.13, "HSE06-D3(BJ)": 0.06, "ωB97M-V": 0.17, "spread": "0.14 eV (70%)"}, "vibrations": "calculated", "log10_prefactor_per_second_at_400_C": 11.9}, "other_reactions": [{"equation": "BuSH → SBu* + H*, by S–H scission, opening one of the face's Si–O bonds", "notes_on_the_results": {"doubts": ["At 400 °C its product mostly falls back.", "A path with a saddle 0.12 eV lower was passed over, for its poorer product or its other stages."]}}]}}, "inhibitor_layers": {"TiSi₂(001)": {"form": "a layer of C₄H₉S and H from BuSH, held by S–Si bonds (BuSH → C₄H₉S* + H*)", "molecules_in_the_cell": 8, "molecules_per_nm2": 5.1, "height_Å": 7.5, "bonds_to_the_face": {"S–Ti": {"for_each_molecule": 1.1, "mean_Å": 2.54}, "S–Si": {"for_each_molecule": 0.8, "mean_Å": 2.28}}, "share_of_the_face_hidden_from_above": 0.99, "widest_opening_from_above_Å": 0.7, "widest_opening_with_one_missing_Å": 1.0, "energy_of_adding_the_first_eV": {"r²SCAN+rVV10": -2.12, "rev-vdW-DF2": -2.06, "optB88-vdW": -2.1, "spread": "0.06 eV (3%)"}, "loss_by_heat": {"equation": "C₄H₉S* → C₄H₉* + S*", "doubts": ["Some of these results are doubtful; see the notes after them."], "reaction_energy_eV": {"r²SCAN+rVV10": 0.55, "rev-vdW-DF2": 0.56, "optB88-vdW": 0.56, "spread": "0.01 eV (2%)"}, "vibrations": "calculated and estimated", "log10_rate_of_crossing_its_top_per_molecule_per_second": {"r²SCAN+rVV10": [4.8, 6.8, 8.0], "rev-vdW-DF2": [4.4, 6.5, 7.8], "optB88-vdW": [4.7, 6.7, 8.0], "spread": [0.4, 0.3, 0.2]}, "notes_on_the_results": {"doubts": ["By r²SCAN+rVV10 at 400 °C its product mostly falls back, so its rate of crossing is an upper limit on its decomposing by this path.", "In C₄H₉S* → C₄H₉* + S* nothing was followed to the gas. Its products were reached by no joined path, and may still lie far above their lowest places. So the molecule may decompose nearly as fast as it crosses that top.", "Its reaction energy is that of a lower form of the product, to which no way was calculated.", "The layer is crowded, in that its weakest molecule gains 0.7 eV less than a lone one in r²SCAN+rVV10. Any one molecule's loss can relieve that, so a fast loss may only thin the layer."]}}, "loss_by_H₂": {"equation": "C₄H₉S* + H₂ → BuSH + H*", "doubts": ["Some of these results are doubtful; see the notes after them."], "note": "In r²SCAN+rVV10 its top is crossed far faster than this, and the rate is set by the escape of what leaves.", "reaction_energy_with_the_by_product_adsorbed_eV": {"r²SCAN+rVV10": 0.39, "rev-vdW-DF2": 0.43, "optB88-vdW": 0.42, "spread": "0.04 eV (10%)"}, "reaction_energy_with_the_by_product_in_the_gas_eV": {"r²SCAN+rVV10": 1.83, "rev-vdW-DF2": 1.86, "optB88-vdW": 2.05, "spread": "0.22 eV (12%)"}, "vibrations": "calculated", "log10_rate_per_molecule_per_second": {"r²SCAN+rVV10": [-8.1, -4.3, -1.9], "rev-vdW-DF2": [-8.3, -4.5, -2.1], "optB88-vdW": [-10.2, -5.9, -3.3], "spread": [2.1, 1.6, 1.4]}, "notes_on_the_results": {"doubts": ["A stretch of its way has no located saddle, and a higher one may lie there.", "The layer is crowded, in that its weakest molecule gains 0.7 eV less than a lone one in r²SCAN+rVV10. Any one molecule's loss can relieve that, so a fast loss may only thin the layer."]}}}, "SiO₂": {"form": "a layer of C₄H₉S from BuSH, held by S–Si bonds, in place of some of the face's OH (BuSH + OH* → C₄H₉S* + H₂O)", "molecules_in_the_cell": 5, "molecules_per_nm2": 3.4, "height_Å": 3.5, "bonds_to_the_face": {"S–Si": {"for_each_molecule": 1.0, "mean_Å": 2.11}}, "share_of_the_face_hidden_from_above": 0.94, "widest_opening_from_above_Å": 1.6, "widest_opening_with_one_missing_Å": 2.4, "face's_protons_left_in_the_cell": {"O–H": 1}, "energy_of_adding_the_first_eV": {"r²SCAN+rVV10": 0.24, "rev-vdW-DF2": 0.19, "optB88-vdW": 0.06, "HSE06-D3(BJ)": 0.06, "ωB97M-V": 0.2, "spread": "0.18 eV (75%)"}, "notes_on_the_results": {"doubts": ["By r²SCAN+rVV10 this form wouldn't be taken up in 100 s at 100 Pa and then stay for a second, between 100 and 300 °C, so the layer may not form.", "At 200 °C, with the inhibitor at 100 Pa and what it gives off at 0.1 Pa, this layer's free energy is about 1.7 eV a cell above that of the clean face, by r²SCAN+rVV10 and a lone molecule's thermal terms. So it would fill only with more of the inhibitor, or less of that gas."]}}}, "precursor_on_a_full_layer": {"TiSi₂(001)": {"note": "These take the layer as given, though r²SCAN+rVV10 doesn't show it to stay at 250 or 400 or 550 °C.", "cell": "1.57 nm², with 216 atoms in the slab and its layer, 2×2 k-points and a cutoff of 510 eV", "doubts": ["Some of these results are doubtful; see the notes after them."], "not_searched": ["The products of scission of its Mo–Cl bond didn't keep their bonds as DFT relaxed them."], "whole_molecule": {"held_by": "the charge that it has traded with the surface, with no bond or hydrogen bond, going by distances", "shortest_distances_Å": {"its Cl to an inhibitor's H": 2.64}, "height_of_its_Mo_above_the_undisturbed_layer's_highest_heavy_atom_Å": 1.8, "bader_charge_of_the_bound_molecule_e": -0.69, "binding_energy_eV": {"r²SCAN+rVV10": -1.62, "rev-vdW-DF2": -1.28, "optB88-vdW": -1.55, "spread": "0.34 eV (21%)"}, "vibrations": "estimated", "desorption": {"log10_prefactor_per_second_at_400_C": 16.8, "log10_rate_constant_per_second": {"r²SCAN+rVV10": [2.6, 5.8, 7.8], "rev-vdW-DF2": [5.9, 8.4, 9.9], "optB88-vdW": [3.3, 6.3, 8.2], "spread": [3.3, 2.6, 2.1]}}}, "notes_on_the_results": {"doubts": ["The bound precursor is partly or wholly an ion, with no bond to the face or the layer. Such ions repel, so this binding holds only for about one to a cell, and doesn't show that they would fill the sites. No hybrid checked that transfer of charge, which semilocal functionals tend to overstate."]}}, "SiO₂": "It wasn't calculated, since this layer isn't shown to stay at any of these temperatures, by any of the methods."}, "precursor_on_a_layer_with_one_molecule_missing": {"TiSi₂(001)": {"note": "These take the layer as given, though r²SCAN+rVV10 doesn't show it to stay at 250 or 400 or 550 °C.", "cell": "1.57 nm², with 201 atoms in the slab and its layer, 2×2 k-points and a cutoff of 510 eV", "doubts": ["Some of these results are doubtful; see the notes after them."], "whole_molecule": {"held_by": "bonding of its Cl to the face's Ti", "shortest_distances_Å": {"its Cl to the face's Ti": 2.47}, "height_of_its_Mo_above_the_undisturbed_layer's_highest_heavy_atom_Å": -2.4, "bader_charge_of_the_bound_molecule_e": -1.27, "binding_energy_eV": {"r²SCAN+rVV10": -2.34, "rev-vdW-DF2": -1.81, "optB88-vdW": -1.99, "spread": "0.53 eV (23%)"}, "vibrations": "estimated", "desorption": {"log10_prefactor_per_second_at_400_C": 17.4, "log10_rate_constant_per_second": {"r²SCAN+rVV10": [-2.9, 1.7, 4.5], "rev-vdW-DF2": [2.3, 5.7, 7.8], "optB88-vdW": [0.4, 4.3, 6.6], "spread": [5.2, 4.0, 3.3]}}}, "fastest_reaction_by_r²SCAN+rVV10_at_400_C": {"equation": "[C₄H₉S]* + MoCl₅ → Cl* + [C₄H₉S]MoCl₄, where the inhibitor's group is in square brackets", "doubts": ["Some of these results are doubtful; see the notes after them."], "sort": "an attack at the S that anchors the inhibitor, with a ligand going to the face's Ti", "reaction_energy_with_the_by_product_in_the_gas_eV": {"r²SCAN+rVV10": -0.53, "rev-vdW-DF2": -0.47, "optB88-vdW": -0.37, "spread": "0.16 eV (30%)"}, "vibrations": "estimated", "notes_on_the_results": {"doubts": ["Its energy rises all the way to its products, with no transition state.", "The surface without what leaves was built afresh from the undisturbed layer, which gave a lower form than the search's own. No path to that form was searched.", "In the learned potential its products didn't keep the equation's bonds while they lay together on the surface, so only their energy apart is given.", "Other bonds changed too, or an inhibitor was pushed up, and the energies include that."]}}, "other_reactions": [{"equation": "MoCl₅ → MoCl₄* + Cl*", "doubts": ["Some of these results are doubtful; see the notes after them."], "r²SCAN+rVV10": {"reaction_energy_eV": -1.03}, "notes_on_the_results": {"doubts": ["It rises to its products, with no saddle.", "At 400 °C its product mostly falls back.", "Other bonds changed too, or an inhibitor was pushed up, and the energies include that."]}}], "notes_on_the_results": {"doubts": ["Other bonds changed too, or an inhibitor was pushed up, and the energies include that."]}}, "SiO₂": "It wasn't calculated, since this layer isn't shown to stay at any of these temperatures, by any of the methods."}, "comparison": {"about": "These are calculated steps on ideal slabs, and no forecast of whether or where a film grows, even where the methods agree. A rule that we built on such steps called 22 of 50 published cases of selective deposition rightly (44%), where always saying “no selectivity” gets 25. What follows comes from the same states as the rates above. The precursor's uptake is how often an empty site gains it for at least a second. Where the bound molecule stays that long, every collision is assumed to count, less any that a calculated saddle before that state turns back. Otherwise it's the collisions times the chance of its likeliest reaction that leaves its central atom there. It has a range where a product can fall back or carry that atom off, or where the whole molecule, if it ignored its neighbours, would fill most sites but leaves within a second, as the further step that uses that state up takes a second or no time. Where r²SCAN+rVV10 has a by-product leave within that second, its calculated exit is the further step, and gives no range. By our own criterion the inhibitor stays where a lone molecule takes the layer's form within 100 s at 100 Pa, and then can't return to the gas within a second. A form that loses an H to a metal, or an acidic one to a bare metallic nitride's N or a metal's adsorbed O (whose hop to the metal is assumed), stays instead unless it's over 0.2 eV uphill in free energy, with that H adsorbed or gone as H₂ at 0.1 Pa, and always where we lack the H's energy. The layer is then taken to be complete, unless heat removes one of its molecules, or takes one over the top of a scission on a metal (other than a β hydrogen's), within a second, which may only thin it, and the precursor then has no rate. Nor has it where a form that wouldn't last crosses such a top, or loses one of two fragments other than H, sooner than it returns to the gas. Otherwise, where no form stays the surface is taken to be clean, though a few molecules may still break there, and where only another form does, whose layer wasn't calculated, the precursor has no rate. A layer is full by our own cut-off on what a further molecule gains, and a missing molecule's site is as it was before the inhibitor came. Further bonds, cross-links and reactions of a molecule's leftover ligands are left out, and only a few sorts of loss were searched. A form that has given off a by-product is assumed not to return, though on a hydroxylated oxide it might, by taking a neighbouring OH's proton.", "the_inhibitor's_fate": {"TiSi₂(001)": {"r²SCAN+rVV10": ["thins or decomposes", "thins or decomposes", "thins or decomposes"], "rev-vdW-DF2": ["thins or decomposes", "thins or decomposes", "thins or decomposes"], "optB88-vdW": ["thins or decomposes", "thins or decomposes", "thins or decomposes"]}, "SiO₂": {"r²SCAN+rVV10": ["reacts too slowly to stay", "reacts too slowly to stay", "reacts too slowly to stay"], "rev-vdW-DF2": ["reacts too slowly to stay", "reacts too slowly to stay", "reacts too slowly to stay"], "optB88-vdW": ["reacts too slowly to stay", "reacts too slowly to stay", "reacts too slowly to stay"], "HSE06-D3(BJ)": ["reacts too slowly to stay", "reacts too slowly to stay", "reacts too slowly to stay"], "ωB97M-V": ["reacts too slowly to stay", "reacts too slowly to stay", "reacts too slowly to stay"]}}, "log10_of_the_precursor's_uptake_on_TiSi₂(001)_over_that_on_SiO₂": {"without the inhibitor": {"r²SCAN+rVV10": [1.0, 1.8, 2.2], "rev-vdW-DF2": [2.0, 2.5, 2.8], "optB88-vdW": [0.0, 0.4, 1.0], "spread": [2.0, 2.1, 1.8]}}, "at_400_C": {"the inhibitor": "By r²SCAN+rVV10, on TiSi₂(001) the inhibitor thins or decomposes, and on SiO₂ it reacts too slowly to stay. On TiSi₂(001) the layer's form lasts only if the H that it loses is carried off. On TiSi₂(001) heat breaks up a better-held molecule of the layer in very roughly 10^-7 s (C₄H₉S* → C₄H₉* + S*, +0.5 eV), though its fragments may rejoin. What that leaves can differ from the calculated gap.", "without the inhibitor": "By r²SCAN+rVV10, on TiSi₂(001) the precursor binds by 7.5 eV and stays, and is assumed to be taken up at every collision, which is an upper limit, as any barrier on its way in is left out. On SiO₂ the precursor is taken up by reacting (O–H* + MoCl₅ → O–MoCl₄* + HCl), at about 10^2 s⁻¹. On SiO₂ that reaction may have an easier way than the one that is given, so the rate may be too low. Its calculated uptake is at least tenfold faster on TiSi₂(001) by r²SCAN+rVV10 and rev-vdW-DF2, but within tenfold on the two by optB88-vdW. It's over 1 s⁻¹ on both by all 3 methods."}}, "run_times": {"about": "Measured hours of all the calculations that this pair draws on, most of which other records share. A card is a GPU.", "programs": ["dft", "dft", "PET-MAD-S 1.6.0", "simple-dftd3 1.7"], "r²SCAN+rVV10": {"core_hours": 1903.65}, "rev-vdW-DF2": {"core_hours": 192.85}, "optB88-vdW": {"core_hours": 140.52}, "HSE06-D3(BJ)": {"core_hours": 1.54, "card_hours": 0.15}, "ωB97M-V": {"core_hours": 0.53, "card_hours": 0.15}, "searches, and other runs": {"core_hours": 675.94, "card_hours": 0.23}}}